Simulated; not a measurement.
{"formula": "Lu6SeO12", "space_group": "R-3", "property": "electric field gradients and quadrupole couplings", "method": {"name": "r²SCAN", "program": "dft", "known_error": "In our tests on 74 crystals, 83 quadrupole couplings of various elements lay typically 10% from the measured ones, and within 25% four times in five, though small ones can be far off."}, "notes": ["The gradients are for atoms at rest. Vzz is the tensor's principal value of largest size. A coupling is the size of eQVzz/h, for the isotope's tabulated quadrupole moment Q (Stone, IAEA, INDC(NDS)-0833, 2021). A site's number counts its element's sites in the structure's order.", "Spin–orbit coupling is left out, which can move the gradients at and beside Lu. In our tests it moved some heavy elements' by next to nothing, and Bi's in Bi₂Se₃ by over half.", "The remaining notes are on the crystal's structure and ground state.", "The gap in r²SCAN is typically 20 to 30% too narrow, by our tests."], "caution": "Some of these results are doubtful; see the notes after them.", "structure": {"cell": {"a": 9.487, "c": 9.09}, "sites": [["Lu", "18f", 0.044, 0.2558, 0.644], ["Se", "3a", 0, 0, 0], ["O", "18f", 0.0327, 0.2249, 0.4017], ["O", "18f", 0.0429, 0.1801, 0.8908]], "relaxed_in": "r²SCAN", "starting_structure": "a guess, made by putting other elements into another crystal's structure, and relaxing or resizing it with learned potentials"}, "values": {"sites": {"Lu": {"Vzz_1e21_V_per_m2": -33.1, "asymmetry": 0.29, "isotope": "175Lu", "quadrupole_coupling_size_MHz": 2794, "highest_NQR_line_MHz": 594}, "Se": {"Vzz_1e21_V_per_m2": -0.054, "asymmetry": 0.0}, "O1": {"Vzz_1e21_V_per_m2": 2.78, "asymmetry": 0.88, "Vzz_axis": "at 85° to its shortest bond (to Lu)", "isotope": "17O", "quadrupole_coupling_size_MHz": 1.72, "highest_NQR_line_MHz": 0.464}, "O2": {"Vzz_1e21_V_per_m2": 15.0, "asymmetry": 0.06, "Vzz_axis": "towards a neighbouring Se", "isotope": "17O", "quadrupole_coupling_size_MHz": 9.28, "highest_NQR_line_MHz": 2.78}}}, "ground_state": {"method": "r²SCAN", "program": "dft", "energy_above_hull_meV_per_atom": 0, "magnetic_order": "none"}, "notes_on_the_results": {"notes": ["By Löwdin's projections, O1's p orbital along the axis of Vzz holds 1.64 electrons, and the two across it 1.68 each on average; O2's p orbital along the axis of Vzz holds 1.40 electrons, and the two across it 1.78 each on average. These counts move charge from anions to cations, so they compare only between sites with like neighbours, and to about 0.03 electron. In our tests such counts followed large changes of a gradient, but not always those of about 10%.", "Where the asymmetry is near 1, Vzz's sign and axis say little."]}, "run_times": {"this_property": ["r²SCAN single point with electric field gradients (19 atoms, 160 k-points): 54 s on 4 vCPUs (Intel Xeon).", "r²SCAN single point (19 atoms, 160 k-points): 67 s on 4 vCPUs (Intel Xeon).", "Together these used 8.1 vCPU-minutes."]}}